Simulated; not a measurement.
{"series": "Core levels of water and the alcohols, ROH, as free molecules", "what_changes": "the group R", "about": "These values are gathered from the members' own records, and the series may have further members that aren't given here. A pair of members is compared in the methods that have both. The methods disagree on it if two put it in opposite orders, each by more than any stated margin, and it's otherwise too close to tell if one is within that margin. Signs are counted likewise. A percentage is null where the mean size is within the margin. Agreement between methods doesn't show that they're right.", "quantities": [{"quantity": "O 1s binding energy from the vacuum level, in eV", "methods_and_checks": ["Plane-wave PAW DFT in VASP 6.6.1, as the difference of total energies with and without a core hole, corrected on a surface for the hole's periodic images. Each functional takes the same structure, which r²SCAN+rVV10 in our DFT code relaxed, mostly from a learned potential's proposal. Each element's binding energies are tied to one measured line, so the functionals' agreement on their size shows little, and it's their changes between members that test them. The runs have a frozen core, and on our test molecules r²SCAN's 2p shifts of Al, Si, P and S were on average 6 to 7% larger than all-electron PySCF's, by up to 0.6 eV, and some metals' were off by as large a share or more. A small shift whose initial- and final-state parts nearly cancel can be off by a larger one. A member with unlike atoms of an element gives the sort that its note names. Unless the quantity names an element, that atom can be of another element from one member to the next, as the one that binds comes first. Outside metals each face has its own zero, its vacuum level, so a change of binding energy between faces includes that of their potentials, and spectra wouldn't show it as it stands. Members can differ in their site and coverage, and their own records have the known errors."], "members": [{"member": "H2O", "note": "1s of O bonded to 2 H", "r²SCAN": 539.9, "HSE06": 539.9, "RPBE": 539.9, "PBEsol": 539.9}, {"member": "MeOH", "note": "1s of O bonded to H and C", "r²SCAN": 539.1, "HSE06": 539.1, "RPBE": 539.09, "PBEsol": 539.18}, {"member": "EtOH", "note": "1s of O bonded to H and C", "r²SCAN": 538.76, "HSE06": 538.76, "RPBE": 538.73, "PBEsol": 538.83}, {"member": "iPrOH", "note": "1s of O bonded to H and C", "r²SCAN": 538.5, "HSE06": 538.49, "RPBE": 538.46, "PBEsol": 538.56}, {"member": "BuOH", "note": "1s of O bonded to H and C", "r²SCAN": 538.64, "HSE06": 538.64, "RPBE": 538.6, "PBEsol": 538.71}, {"member": "tBuOH", "note": "1s of O bonded to H and C", "r²SCAN": 538.28, "HSE06": 538.27, "RPBE": 538.23, "PBEsol": 538.34}, {"member": "CF3CH2OH", "note": "1s of O bonded to H and C", "r²SCAN": 539.88, "HSE06": 539.89, "RPBE": 539.77, "PBEsol": 539.89}, {"member": "phenol", "note": "1s of O bonded to H and C", "r²SCAN": 539.34, "HSE06": 539.32, "RPBE": 539.25, "PBEsol": 539.38}], "agreement": {"margin": 0.1, "all methods": {"on_each_member's_sign": {"agree": 8, "disagree": 0}, "on_each_pair's_order": {"agree": 27, "disagree": 0, "too_close_to_tell": 1}}, "HSE06 against r²SCAN": {"on_each_member's_sign": {"agree": 8, "disagree": 0}, "on_each_pair's_order": {"agree": 27, "disagree": 0, "too_close_to_tell": 1}, "mean_difference": -0.00375, "mean_absolute_difference_as_percent_of_the_mean_size": 0.0, "mean_absolute_difference_in_changes_between_members_as_percent_of_their_mean_size": 1.4}, "RPBE against r²SCAN": {"on_each_member's_sign": {"agree": 8, "disagree": 0}, "on_each_pair's_order": {"agree": 27, "disagree": 0, "too_close_to_tell": 1}, "mean_difference": -0.0462, "mean_absolute_difference_as_percent_of_the_mean_size": 0.0, "mean_absolute_difference_in_changes_between_members_as_percent_of_their_mean_size": 5.9}, "PBEsol against r²SCAN": {"on_each_member's_sign": {"agree": 8, "disagree": 0}, "on_each_pair's_order": {"agree": 27, "disagree": 0, "too_close_to_tell": 1}, "mean_difference": 0.0487, "mean_absolute_difference_as_percent_of_the_mean_size": 0.0, "mean_absolute_difference_in_changes_between_members_as_percent_of_their_mean_size": 4.6}}}, {"quantity": "C 1s binding energy from the vacuum level, in eV", "methods_and_checks": ["Plane-wave PAW DFT in VASP 6.6.1, as the difference of total energies with and without a core hole, corrected on a surface for the hole's periodic images. Each functional takes the same structure, which r²SCAN+rVV10 in our DFT code relaxed, mostly from a learned potential's proposal. Each element's binding energies are tied to one measured line, so the functionals' agreement on their size shows little, and it's their changes between members that test them. The runs have a frozen core, and on our test molecules r²SCAN's 2p shifts of Al, Si, P and S were on average 6 to 7% larger than all-electron PySCF's, by up to 0.6 eV, and some metals' were off by as large a share or more. A small shift whose initial- and final-state parts nearly cancel can be off by a larger one. A member with unlike atoms of an element gives the sort that its note names. Unless the quantity names an element, that atom can be of another element from one member to the next, as the one that binds comes first. Outside metals each face has its own zero, its vacuum level, so a change of binding energy between faces includes that of their potentials, and spectra wouldn't show it as it stands. Members can differ in their site and coverage, and their own records have the known errors."], "members": [{"member": "MeOH", "note": "1s of C bonded to 3 H and O", "r²SCAN": 292.5, "HSE06": 292.52, "RPBE": 292.44, "PBEsol": 292.48}, {"member": "EtOH", "note": "1s of C bonded to 3 H and C", "r²SCAN": 290.73, "HSE06": 290.75, "RPBE": 290.71, "PBEsol": 290.77}, {"member": "iPrOH", "note": "1s of C bonded to 3 H and C", "r²SCAN": 290.56, "HSE06": 290.57, "RPBE": 290.53, "PBEsol": 290.59}, {"member": "BuOH", "note": "1s of C bonded to 3 H and C", "r²SCAN": 290.43, "HSE06": 290.44, "RPBE": 290.39, "PBEsol": 290.46}, {"member": "tBuOH", "note": "1s of C bonded to 3 H and C", "r²SCAN": 290.52, "HSE06": 290.54, "RPBE": 290.49, "PBEsol": 290.55}, {"member": "CF3CH2OH", "note": "1s of C bonded to 2 H, O and C", "r²SCAN": 293.58, "HSE06": 293.64, "RPBE": 293.41, "PBEsol": 293.53}, {"member": "phenol", "note": "1s of C bonded to O and 2 C", "r²SCAN": 292.06, "HSE06": 292.13, "RPBE": 291.9, "PBEsol": 292.12}], "agreement": {"margin": 0.1, "all methods": {"on_each_member's_sign": {"agree": 7, "disagree": 0}, "on_each_pair's_order": {"agree": 19, "disagree": 0, "too_close_to_tell": 2}}, "HSE06 against r²SCAN": {"on_each_member's_sign": {"agree": 7, "disagree": 0}, "on_each_pair's_order": {"agree": 19, "disagree": 0, "too_close_to_tell": 2}, "mean_difference": 0.03, "mean_absolute_difference_as_percent_of_the_mean_size": 0.0, "mean_absolute_difference_in_changes_between_members_as_percent_of_their_mean_size": 1.9}, "RPBE against r²SCAN": {"on_each_member's_sign": {"agree": 7, "disagree": 0}, "on_each_pair's_order": {"agree": 19, "disagree": 0, "too_close_to_tell": 2}, "mean_difference": -0.0729, "mean_absolute_difference_as_percent_of_the_mean_size": 0.0, "mean_absolute_difference_in_changes_between_members_as_percent_of_their_mean_size": 5.0}, "PBEsol against r²SCAN": {"on_each_member's_sign": {"agree": 7, "disagree": 0}, "on_each_pair's_order": {"agree": 19, "disagree": 0, "too_close_to_tell": 2}, "mean_difference": 0.0171, "mean_absolute_difference_as_percent_of_the_mean_size": 0.0, "mean_absolute_difference_in_changes_between_members_as_percent_of_their_mean_size": 3.0}}}]}